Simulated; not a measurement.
{"formula": "Ag8Au4Bi", "space_group": "Pmm2", "property": "Bader charges", "method": {"name": "r²SCAN, with Bader's analysis of the density", "program": "our DFT code", "known_error": "In our tests on over 100 crystals, our DFT code's and VASP's mean charges of an element differed by 0.01 e in the median, and by about 0.3 e at most, in perchlorates, where our DFT code's match a calculation with all the electrons."}, "notes": ["Sites are numbered by element in the order of the structure's list, and are given only where an element's atoms differ by 0.05 e or more.", "A Bader charge is not an oxidation state: in a salt it's usually smaller, and in an alloy it also counts how the atoms share the space.", "Our own script averages the atoms' charges, and gives any maximum of the density on a bond between two like atoms of a non-metal or metalloid to those atoms.", "Electrons between the atoms, as in an electride, count as an atom's unless the density has a maximum there.", "The values leave out spin–orbit coupling."], "values": {"mean_charges_e": {"Ag": 0.12, "Au": -0.31, "Bi": 0.25}, "charges_of_unlike_sites_e": {"Ag1": 0.15, "Ag2": 0.12, "Ag3": 0.18, "Ag4": 0.06, "Ag5": 0.17, "Ag6": -0.01, "Ag7": 0.13, "Ag8": 0.18}, "mean_basin_volumes_Å3": {"Ag": 17.2, "Au": 20.3, "Bi": 29.4}}, "structure": {"cell": {"a": 2.957, "b": 4.675, "c": 17.957}, "sites": [["Ag", "1a", 0, 0, 0], ["Ag", "1a", 0, 0, 0.2764], ["Ag", "1b", 0, 0.5, 0.0875], ["Ag", "1b", 0, 0.5, 0.6523], ["Ag", "1c", 0.5, 0, 0.4162], ["Ag", "1c", 0.5, 0, 0.6916], ["Ag", "1d", 0.5, 0.5, 0.2296], ["Ag", "1d", 0.5, 0.5, 0.5102], ["Au", "1a", 0, 0, 0.5557], ["Au", "1b", 0, 0.5, 0.3692], ["Au", "1c", 0.5, 0, 0.1378], ["Au", "1d", 0.5, 0.5, 0.9403], ["Bi", "1a", 0, 0, 0.8378]], "relaxed_in": "r²SCAN", "starting_structure": "a calculated one from the Alexandria database"}, "ground_state": {"method": "r²SCAN", "program": "our DFT code", "energy_above_hull_meV_per_atom": 83, "magnetic_order": "none"}, "run_times": {"this_property": ["Our DFT code, r²SCAN single point with Bader charges (13 atoms, 336 k-points): 29 s on 16 vCPUs (Intel Xeon)."]}}